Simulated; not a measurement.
{"material": "amorphous Ta₁O₂.₁₄N₀.₂₄ on GaN", "family": "amorphous insulators on GaN and silicon carbide", "design": {"channel": "GaN", "host": "Ta", "guest": null, "share": 0.5, "nitrogen": 0.1}, "what": "one cell of amorphous Ta₁O₂.₁₄N₀.₂₄", "formula": "Ta29N7O62", "method": "Quenched from the melt with the learned potential PET-MAD, which also gave the vibrations, and relaxed with its cell in r²SCAN (our DFT code). The gap with vibrations is from one snapshot, so its difference from the gap at rest is noisy. A gap is at Γ. It passes over one filled level for every 20 anions, and up to as many empty ones that are spread over fewer than ten atoms. The optical permittivity is from r²SCAN in VASP.", "check_against_measurements": {"summary": "Barriers for holes were compared with 18 photoemission values from three groups, mostly of simple oxides on GaN. A change of insulator within one group's values was 0.63 eV off, against 1.03 eV for predicting no change, but among the metal oxides alone it was hardly better than predicting no change. Barriers for electrons failed the same check (1.6 eV off, no better than no change), and oxynitrides, the interface's own dipole and the other properties are unchecked.", "properties": {"barrier for holes": {"bar": "missed, with an error in a change of 0.63 eV, where 0.5 was allowed and predicting no change gives 1.03", "least_change_taken_as_resolved": "0.65 eV"}}, "failed": {"barrier for electrons": "an error in a change of 1.63 eV, against a bar of 0.50 and 1.60 for predicting no change"}}, "known_limit": "Against 12 measured cases on GaN and SiC, ten of this method's conduction edges were within about 0.8 eV, as often high as low. MgO's was about 3 eV too low, and that of an oxide of Al and Ti 1.5 eV too high. So a change in the barrier for electrons between insulators was no better than predicting none.", "caveats": ["By our own rule, a cell is partly crystallised if its cations' strongest Bragg peak is over half a perfect crystal's. Glassy ones have 0.15 to 0.4 of it, and some lie between.", "The hybrid's gaps of these glasses can miss those of real films by about 2 eV either way. Silica's is 9.9 eV against a measured 8.9 (Afanas'ev and Stesmans, 2000), and MgO's barriers on GaN are 2.3 eV for holes and 0.1 for electrons, against a measured 1.2 and 2.8 (Supardan and colleagues, 2019)."], "quench_ps": 13.8, "partly_crystallised": false, "density_g_cm3": 7.384, "optical_permittivity_zz": 4.291, "gap_ev": {"r2scan": 3.371, "hse06": 4.28, "dielectric_dependent_pbe0": 4.9, "dielectric_dependent_pbe0_with_vibrations": 4.563}, "cations": {"Ta": {"anions_around": 5.655, "median_bond_angstrom": 1.963}}, "largest_force_left_ev_angstrom": 0.033, "structure_from_learned_potential": {"lattice_angstrom": [[11.278, 0.0, 0.0], [0.0, 11.278, 0.0], [0.0, 0.0, 11.278]], "sites_fractional": [["Ta", 0.9251, 0.9238, 0.5175], ["Ta", 0.8637, 0.3605, 0.2498], ["Ta", 0.0894, 0.5436, 0.4287], ["Ta", 0.865, 0.6684, 0.6266], ["Ta", 0.8229, 0.7171, 0.9499], ["O", 0.9764, 0.8017, 0.6226], ["O", 0.1056, 0.9739, 0.5432], ["Ta", 0.9266, 0.0552, 0.268], ["O", 0.8556, 0.9679, 0.1412], ["O", 0.0313, 0.0472, 0.7638], ["N", 0.6115, 0.9841, 0.5312], ["O", 0.3085, 0.8951, 0.4453], ["O", 0.9857, 0.3345, 0.8546], ["Ta", 0.6008, 0.2885, 0.4044], ["O", 0.4101, 0.4688, 0.9394], ["O", 0.6239, 0.2272, 0.5609], ["O", 0.0191, 0.2454, 0.636], ["O", 0.4041, 0.351, 0.7253], ["O", 0.8008, 0.9678, 0.3756], ["O", 0.5255, 0.1105, 0.7543], ["O", 0.9509, 0.1396, 0.4223], ["O", 0.2122, 0.8962, 0.85], ["Ta", 0.2903, 0.4035, 0.0627], ["O", 0.4281, 0.2521, 0.3934], ["Ta", 0.0616, 0.2571, 0.4772], ["O", 0.329, 0.6638, 0.858], ["Ta", 0.3671, 0.5142, 0.7649], ["Ta", 0.5595, 0.6694, 0.6485], ["O", 0.2982, 0.8392, 0.6564], ["O", 0.1545, 0.409, 0.5028], ["O", 0.1891, 0.6606, 0.495], ["O", 0.7054, 0.9949, 0.8228], ["N", 0.5707, 0.4526, 0.381], ["O", 0.88, 0.2001, 0.1943], ["N", 0.1919, 0.1628, 0.4224], ["Ta", 0.6517, 0.5349, 0.2628], ["Ta", 0.587, 0.7739, 0.146], ["O", 0.3183, 0.5418, 0.1501], ["O", 0.7074, 0.6041, 0.6007], ["O", 0.5287, 0.7602, 0.5017], ["Ta", 0.5885, 0.2468, 0.1], ["O", 0.9554, 0.4391, 0.1266], ["O", 0.1024, 0.5866, 0.2651], ["O", 0.2698, 0.2824, 0.9267], ["Ta", 0.5898, 0.506, 0.957], ["Ta", 0.0317, 0.5884, 0.1021], ["Ta", 0.5605, 0.0304, 0.9031], ["Ta", 0.3014, 0.2063, 0.302], ["O", 0.9834, 0.6104, 0.9252], ["N", 0.2744, 0.1118, 0.7251], ["Ta", 0.9353, 0.1902, 0.7798], ["O", 0.4683, 0.1641, 0.9586], ["O", 0.5481, 0.5587, 0.7939], ["O", 0.6555, 0.7061, 0.2964], ["O", 0.9976, 0.3735, 0.3601], ["O", 0.6004, 0.1911, 0.2556], ["Ta", 0.0498, 0.485, 0.8331], ["Ta", 0.6591, 0.8762, 0.4133], ["O", 0.4425, 0.9187, 0.9237], ["N", 0.4017, 0.6048, 0.6205], ["O", 0.5853, 0.9057, 0.2618], ["O", 0.6955, 0.3781, 0.1629], ["O", 0.9588, 0.5418, 0.7075], ["O", 0.2017, 0.8389, 0.2552], ["Ta", 0.1724, 0.9835, 0.7063], ["O", 0.8968, 0.686, 0.1068], ["Ta", 0.3704, 0.2145, 0.8153], ["O", 0.894, 0.1205, 0.9344], ["O", 0.7941, 0.7971, 0.51], ["O", 0.1606, 0.6992, 0.0709], ["O", 0.419, 0.7841, 0.1146], ["O", 0.3602, 0.6813, 0.3395], ["N", 0.5781, 0.5965, 0.1076], ["O", 0.9472, 0.5932, 0.4876], ["O", 0.3144, 0.0503, 0.2603], ["O", 0.8119, 0.5217, 0.2952], ["O", 0.1445, 0.4742, 0.9969], ["Ta", 0.2851, 0.7112, 0.1827], ["Ta", 0.672, 0.0902, 0.6454], ["Ta", 0.356, 0.8162, 0.8143], ["O", 0.8108, 0.7201, 0.7773], ["O", 0.0855, 0.0606, 0.2294], ["O", 0.8365, 0.0296, 0.6113], ["O", 0.6576, 0.087, 0.0355], ["O", 0.7827, 0.2112, 0.7352], ["N", 0.6924, 0.8212, 0.0165], ["O", 0.9112, 0.8657, 0.9249], ["Ta", 0.3435, 0.7394, 0.4933], ["Ta", 0.8146, 0.9847, 0.9826], ["O", 0.1995, 0.4892, 0.7583], ["Ta", 0.1798, 0.9721, 0.3589], ["O", 0.7675, 0.3, 0.3796], ["O", 0.6241, 0.3459, 0.9557], ["O", 0.2253, 0.3124, 0.1906], ["O", 0.5229, 0.7969, 0.7473], ["O", 0.4426, 0.3172, 0.1266], ["O", 0.7426, 0.5658, 0.9325], ["O", 0.0088, 0.9103, 0.3638]]}, "structure_after_r2scan": {"lattice_angstrom": [[11.275, 0.0, -0.071], [0.0, 11.228, -0.064], [-0.071, -0.064, 11.258]], "sites_fractional": [["Ta", 0.9256, 0.9302, 0.5165], ["Ta", 0.8613, 0.3614, 0.2514], ["Ta", 0.0923, 0.5446, 0.4284], ["Ta", 0.8668, 0.6721, 0.6266], ["Ta", 0.8193, 0.7156, 0.9512], ["O", 0.9751, 0.8085, 0.6264], ["O", 0.107, 0.9737, 0.5409], ["Ta", 0.9241, 0.0548, 0.2674], ["O", 0.8549, 0.9655, 0.1391], ["O", 0.031, 0.0451, 0.7624], ["N", 0.612, 0.9869, 0.5309], ["O", 0.31, 0.8967, 0.4443], ["O", 0.9871, 0.3344, 0.8536], ["Ta", 0.6014, 0.2892, 0.4051], ["O", 0.4117, 0.4644, 0.937], ["O", 0.6217, 0.2318, 0.5642], ["O", 0.0199, 0.2462, 0.6366], ["O", 0.4004, 0.349, 0.7221], ["O", 0.7996, 0.9702, 0.3754], ["O", 0.5257, 0.1104, 0.7554], ["O", 0.9538, 0.137, 0.4242], ["O", 0.2106, 0.8879, 0.8472], ["Ta", 0.2899, 0.4001, 0.0615], ["O", 0.4297, 0.2488, 0.3927], ["Ta", 0.0632, 0.2599, 0.4787], ["O", 0.3326, 0.6613, 0.8624], ["Ta", 0.3673, 0.5133, 0.7632], ["Ta", 0.5647, 0.6684, 0.6518], ["O", 0.3005, 0.839, 0.6534], ["O", 0.1583, 0.4101, 0.5034], ["O", 0.1936, 0.6621, 0.4937], ["O", 0.7072, 0.9959, 0.8232], ["N", 0.5697, 0.4532, 0.3831], ["O", 0.8756, 0.1998, 0.195], ["N", 0.1925, 0.1641, 0.423], ["Ta", 0.6504, 0.5356, 0.2659], ["Ta", 0.5843, 0.7748, 0.145], ["O", 0.3194, 0.5419, 0.1462], ["O", 0.7101, 0.6057, 0.5935], ["O", 0.5302, 0.7615, 0.5045], ["Ta", 0.5876, 0.2447, 0.0997], ["O", 0.9519, 0.4389, 0.1292], ["O", 0.1052, 0.5851, 0.264], ["O", 0.2681, 0.2806, 0.9254], ["Ta", 0.5896, 0.5041, 0.9577], ["Ta", 0.03, 0.5874, 0.1018], ["Ta", 0.5605, 0.0268, 0.9023], ["Ta", 0.3003, 0.2045, 0.3021], ["O", 0.9808, 0.6092, 0.9259], ["N", 0.2746, 0.1064, 0.729], ["Ta", 0.9357, 0.19, 0.7778], ["O", 0.4694, 0.1623, 0.9594], ["O", 0.5498, 0.5577, 0.7933], ["O", 0.6533, 0.7075, 0.2967], ["O", 0.9968, 0.3746, 0.3618], ["O", 0.601, 0.1903, 0.2549], ["Ta", 0.0503, 0.4855, 0.8323], ["Ta", 0.6587, 0.8768, 0.4135], ["O", 0.4385, 0.919, 0.9236], ["N", 0.4052, 0.6062, 0.6213], ["O", 0.5849, 0.907, 0.2613], ["O", 0.6948, 0.3786, 0.1656], ["O", 0.9584, 0.5447, 0.7072], ["O", 0.2005, 0.8387, 0.2545], ["Ta", 0.1714, 0.9787, 0.7073], ["O", 0.8943, 0.6854, 0.1079], ["Ta", 0.3706, 0.2136, 0.8152], ["O", 0.8987, 0.1215, 0.9343], ["O", 0.7956, 0.8009, 0.5088], ["O", 0.158, 0.6988, 0.0705], ["O", 0.4166, 0.7847, 0.1128], ["O", 0.3621, 0.6825, 0.3377], ["N", 0.5775, 0.5953, 0.108], ["O", 0.9523, 0.5969, 0.4883], ["O", 0.3122, 0.0481, 0.2594], ["O", 0.8101, 0.5218, 0.3025], ["O", 0.1421, 0.4735, 0.9971], ["Ta", 0.2845, 0.7105, 0.1815], ["Ta", 0.6704, 0.095, 0.6466], ["Ta", 0.3578, 0.8123, 0.812], ["O", 0.8064, 0.7187, 0.7766], ["O", 0.0829, 0.0605, 0.2303], ["O", 0.8365, 0.0367, 0.6111], ["O", 0.6598, 0.0858, 0.0343], ["O", 0.7816, 0.2156, 0.7392], ["N", 0.6877, 0.8201, 0.0139], ["O", 0.9092, 0.8634, 0.9245], ["Ta", 0.3479, 0.7418, 0.4928], ["Ta", 0.8172, 0.9874, 0.9795], ["O", 0.1998, 0.4927, 0.7576], ["Ta", 0.1779, 0.9707, 0.3594], ["O", 0.7681, 0.2991, 0.3833], ["O", 0.6254, 0.3435, 0.9577], ["O", 0.225, 0.3115, 0.1887], ["O", 0.5271, 0.7993, 0.749], ["O", 0.4421, 0.317, 0.1253], ["O", 0.7432, 0.5627, 0.9324], ["O", 0.0067, 0.9086, 0.362]]}, "run_times": ["r²SCAN and HSE06 on the channel's crystal in our DFT code (4 atoms): 11 s on 16 vCPUs (Intel Xeon).", "melt, quench and vibrations of the glass with PET-MAD, 6 runs (98 atoms): 808 to 2,066 s each on 4 vCPUs (AMD EPYC, Intel Xeon).", "r²SCAN relaxation of the glass in our DFT code, 6 runs (98 atoms): 106 to 384 s each on 16 vCPUs (AMD EPYC).", "levels of the glass in our DFT code, once with HSE06 and twice with dielectric-dependent PBE0, 6 runs (98 atoms): 179 to 394 s each on 16 vCPUs (AMD EPYC).", "melt and quench of the insulator on the channel with PET-MAD, 10 runs (278 atoms): 746 to 6,553 s each on 16 vCPUs (AMD EPYC, Intel Xeon).", "r²SCAN relaxation of the stack in our DFT code, 10 runs (368 atoms): 417 to 1,246 s each on 16 vCPUs (AMD EPYC, Intel Xeon)."]}